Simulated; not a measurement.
{"formula": "Y5Ni2Pt", "space_group": "I4/mcm", "property": "electric field gradients and quadrupole couplings", "method": {"name": "r²SCAN", "program": "our DFT code", "known_error": "These runs use our DFT code's usual PAW data, as the ground state did."}, "notes": ["The gradients are for atoms at rest. Vzz is the tensor's principal value of largest size. A coupling is the size of eQVzz/h, for the isotope's tabulated quadrupole moment Q (Stone, IAEA, INDC(NDS)-0833, 2021). A site's number counts its element's sites in the structure's order.", "Spin–orbit coupling is left out, which can move the gradients at and beside Pt. In our tests it moved some heavy elements' by next to nothing, and Bi's in Bi₂Se₃ by over half.", "We haven't compared a gradient at Pt with measurement, so the known error doesn't cover it.", "The gradients are those of the magnetic state, whose order, uneven filling of the orbitals or slight distortion can give a site a gradient or an asymmetry that the structure's symmetry forbids. Where it makes a site's atoms differ, the largest is given. An NQR line leaves out the hyperfine field of that order, which would split it."], "caution": "Some of these results are doubtful; see the notes after them.", "structure": {"cell": {"a": 7.074, "c": 14.796}, "sites": [["Y", "4c", 0, 0, 0], ["Y", "16l", 0.1745, 0.6745, 0.1447], ["Ni", "8h", 0.3827, 0.8827, 0], ["Pt", "4a", 0, 0, 0.25]], "relaxed_in": "r²SCAN", "starting_structure": "a calculated one from the Alexandria database"}, "values": {"sites": {"Y1": {"Vzz_1e21_V_per_m2": 4.87, "asymmetry": 0.0}, "Y2": {"Vzz_1e21_V_per_m2": 3.48, "asymmetry": 0.19}, "Ni": {"Vzz_1e21_V_per_m2": 3.37, "asymmetry": 0.29, "isotope": "61Ni", "quadrupole_coupling_size_MHz": 13.2, "highest_NQR_line_MHz": 6.68}, "Pt": {"Vzz_1e21_V_per_m2": -13.8, "asymmetry": 0.0, "Vzz_axis": "along c"}}}, "ground_state": {"method": "r²SCAN", "program": "our DFT code", "energy_above_hull_meV_per_atom": 34, "magnetic_order": "ferromagnetic", "kind_of_order_is_decided_in_this_method": false}, "notes_on_the_results": {"notes": ["By Löwdin's projections in our DFT code, Pt's d orbitals hold 9.00 electrons, and dxy + dx²−y² − (dxz + dyz)/2 − dz² is +0.02, with z along the axis of Vzz. These counts move charge from anions to cations, so they compare only between sites with like neighbours, and to about 0.03 electron. A positive imbalance makes Vzz more positive, but uneven p orbitals, which aren't counted, often outweigh it.", "The gradient at Pt is what is left of large parts that cancel.", "The gradient at Ni is less sure than the known error says. In our repeats of gradients over 0.3 × 10²¹ V/m² that passed our other checks, our DFT code's and VASP's sizes differed by over a quarter at 17 of 48 sites of Ni, against 4% of the sites of most other elements.", "At Y1, Y2 and Ni, a coarser mesh of k-points may change the gradient by up to a quarter, or by 0.04 × 10²¹ V/m² where it is small.", "The remaining notes are on the crystal's structure and ground state.", "The magnetic order is undecided, since a rougher run with opposed spins, which are slight within the atomic spheres, ended near or below parallel spins and wasn't followed up. DFT often gives a metal weak moments that the real one lacks, so this one's may not be real."]}, "run_times": {"this_property": ["Our DFT code, r²SCAN single point with electric field gradients (16 atoms, 600 k-points, spin-polarised): 3.0 min on 16 vCPUs (Intel Xeon).", "Our DFT code, r²SCAN single point with electric field gradients on a coarser k-mesh as a check (16 atoms, 245 k-points, spin-polarised): 5.8 min on 4 vCPUs (Intel Xeon).", "Our DFT code, r²SCAN single point (16 atoms, 245 k-points, spin-polarised): 77 s on 16 vCPUs (Intel Xeon).", "Together these used 91 vCPU-minutes."]}}